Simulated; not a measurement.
{"formula": "Na2AgPaBr8", "space_group": "P2/m", "property": "band gap", "method": {"name": "HSE06, without phonons or spin–orbit coupling, but for the values that name the coupling", "program": "dft", "known_error": "In our three tests on gaps that end in an empty f level, HSE06 without spin–orbit coupling lay 0 to 1.1 eV above the measured optical gap."}, "notes": ["The change that spin–orbit coupling makes to the gap is from HSE06 made self-consistent with it.", "Coordinates of k are in the reciprocal axes of the conventional cell.", "The remaining notes are on the crystal's structure and ground state.", "Few compounds of Pa have been made, so a missing competing phase is likelier than usual."], "values": {"band_gap_eV": 2.02, "gap_type": "indirect, but nearly direct", "valence_top_at": "zone-boundary point k = (0.5, 0.5, 0)", "conduction_bottom_at": "zone-boundary point k = (0.5, 0, −0.5)", "least_direct_gap_eV": 2.03, "least_direct_gap_at": "zone-boundary point k = (0.5, 0.5, 0)", "band_gap_with_spin_orbit_eV": 1.81, "gap_type_with_spin_orbit": "indirect", "least_direct_gap_with_spin_orbit_eV": 1.85}, "structure": {"cell": {"a": 6.398, "b": 8.836, "c": 6.783, "beta": 94.01}, "sites": [["Na", "2i", 0, 0.225, 0], ["Ag", "1g", 0.5, 0, 0.5], ["Pa", "1h", 0.5, 0.5, 0.5], ["Br", "2m", 0.2509, 0, 0.1884], ["Br", "2n", 0.2438, 0.5, 0.1609], ["Br", "4o", 0.2635, 0.282, 0.6532]], "relaxed_in": "r²SCAN+rVV10", "starting_structure": "a calculated one from the Alexandria database"}, "ground_state": {"method": "r²SCAN+rVV10", "program": "dft", "energy_above_hull_meV_per_atom": 56, "band_gap_eV": 0.83, "band_gap_with_spin_orbit_eV": 0.67, "magnetic_order": "none"}, "run_times": {"this_property": ["HSE06 single point with band energies, 2 runs (12 atoms): 57 s (12 k-points, bands at 2 k-points) and 4.1 min (45 k-points, bands at 7 k-points) on 16 vCPUs (Intel Xeon).", "HSE06+SOC single point with band energies (12 atoms, 12 k-points, bands at 2 k-points): 9.1 min on 16 vCPUs (Intel Xeon).", "Together these used 3.8 vCPU-hours."]}}